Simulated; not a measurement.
{"title": "Electromigration: the electrons' wind on Al as it jumps into a vacancy of Ni5Al3", "method": "Plane-wave PAW DFT, at 570 eV with a Fermi–Dirac smearing of 0.1 eV and no spin–orbit coupling, in a cell of 128 sites at the cold lattice. r²SCAN relaxed this named jump's ends, from shaken starts, and its path, by a nudged elastic band of five images that also tried three routes to the side, and searched its start and top for lower electronic states. Other routes through the crystal weren't searched here. On a spline through that band, and with no further relaxation, 11 images gave self-consistent Hamiltonians on 4×4×4 k-points, which the program projected on s, p and d orbitals on 2×2×2. The highest energy is that of a parabola through the top three. The wind is from our own script, and not from that program. It sets each Hamiltonian into the infinite crystal, solves for the scattered waves at the Fermi level (broadened by 0.06 eV) to all orders, fills them as a current would with one relaxation time for all, and sums their work on the atom and its yielding neighbours. Between images it interpolates the Hamiltonians by a cubic, and takes more points of that wherever the force peaks. PBEsol, RPBE and LAK take the same path, scaled to each one's own volume of the crystal, and start from the same spin state. This is a jump in the bulk, whereas atoms in a thin line mostly move along its boundaries and faces. LAK's energies aren't given.", "our tests": "From cells of 64 sites to ones of 108 or 125, r²SCAN's K changed by 1 to 11% for the own atoms of Al, Cu and Mo, by 9 µΩ·cm (over half of a value near zero) for Rh's, and by 40% for Ni in NiAl. From about 100 sites to twice as many, it changed by 7% for that jump and by 4% for one of Al in CuAl2. Twice as many images changed it by 2% or less for Mn in Cu and Nb in Al3Nb, by 3 and 12 µΩ·cm (17% and nearly all, of values near zero) for Ir in IrAl and Rh in RhSi, and by 6 to 48% for Co in Cu, Rh, Ir, W and Co2Si, whose electronic state seems to switch on the way. A band of 11 images changed it by at most 5% in five crooked jumps, and twice the broadening raised Mo's by 11%. On unrelaxed jumps in PBEsol, a rough second route through the program's own linear response gave the force at the top within about 15% in Cu and Al and 35% in Mo. The single relaxation time is untested, and matters most where electrons and holes nearly cancel.", "lab check": "This method missed its lab check. Against 14 firmly measured effective charges times resistivities, nearly all in noble or simple metals, the main method had the wrong sign in 1 (sodium, whose cold cell distorted), and erred by a factor of 1.7 on average, with a wrong sign counted as tenfold. Against 14 less certain ones it had the wrong sign in 4, and the factor was 3.3. In transition metals its sign was wrong in 3 of 4. Most measurements include the direct force, and laboratories differ severalfold. We found none for Ru, Mo, Rh, Ir, W or a compound.", "host": {"formula": "Ni5Al3", "structure": "space group Cmmm", "space group": "Cmmm (65)", "a, b and c in r²SCAN, Å": [6.561, 7.413, 3.732]}, "jump": {"sites": "from the Al site 2b to the Al site 4j", "length, Å": 2.78, "in units of a, b and c": [0.0, -0.28, 0.5], "its path, in r²SCAN": "With its copies this jump leads only along chains. By itself it then carries matter only that way, so K along the jump needn't be that of the drift."}, "result": {"about": "K is the current's work over the whole jump, divided by the jump's length, the charge e and the current density. It's negative where the atom is pushed along the electrons' flow, towards the anode, and K over the metal's resistivity is the wind's part of this jump's effective charge Z*. The field's direct force isn't in it. An element's measured Z* combines all the jumps that carry it through the crystal, and a solute's also has the flow of vacancies around it.", "the wind's coefficient K, in µΩ·cm, for a current along the jump": {"r²SCAN": 22, "PBEsol": 25, "RPBE": 25, "LAK": 16}, "K with the Fermi level 0.05 eV lower and higher, in r²SCAN": [24, 20], "direction": "The direction is uncertain, as a value lies within 20 µΩ·cm of zero or changes sign with the Fermi level. K's real sign may be the opposite, since this method often had the wrong sign against the few, uncertain measurements in transition metals.", "K for other currents, over the jump's length in their direction, in r²SCAN": {"along b": 17, "along c": 27}, "the size of its mean force at 10 MA/cm², in r²SCAN, eV/µm": 0.022, "the highest energy over the start, with no current, eV": {"r²SCAN": 1.15, "PBEsol": 1.03, "RPBE": 0.98}, "rates": {"about": "The common logarithm of (kT/h) exp(−E/kT), per second, for this jump once the vacancy is there, with the highest energy as E. The prefactor is assumed, so it may be a power of ten or two off. In our tests, larger cells changed such barriers by up to 7%, or by up to about 2.5 powers of ten at 105 °C.", "105 °C": {"r²SCAN": -2.4, "PBEsol": -0.8, "RPBE": -0.2}, "400 °C": {"r²SCAN": 4.5, "PBEsol": 5.4, "RPBE": 5.8}}, "the highest energy over the end, for the jump back, eV": {"r²SCAN": 1.54, "PBEsol": 1.5, "RPBE": 1.37}}, "along the path, in r²SCAN": {"the atom's progress along the jump at each image, Å": [0.07, 0.21, 0.43, 0.73, 1.06, 1.39, 1.71, 2.04, 2.34, 2.57, 2.73], "energy at each image, eV": [0.0, 0.07, 0.28, 0.66, 1.03, 1.15, 0.94, 0.47, 0.0, -0.29, -0.39], "K in each stretch between images, µΩ·cm": [-7, -13, -18, -11, 6, 21, 47, 70, 74, 68], "its nearest atoms in r²SCAN, Å": {"at the start": ["2 Ni at 2.36", "2 Ni at 2.40", "2 Ni at 2.43", "2 Ni at 2.51", "2 Al at 2.77"], "at the top": ["2 Ni at 2.23", "2 Ni at 2.28", "1 Ni at 2.61"]}, "the whole defect's resistivity, µΩ·cm per at.%": {"by our script, with Ziman's formula, along the jump": {"at the start": 13.5, "at the middle image": 20.2}, "at the start, as a mean over directions": {"by that formula": 12.1, "by the program's own solver, in r²SCAN": 11.9}}}, "series": ["The electrons' wind on the host atoms in conductors for wiring"], "structures, in r²SCAN": {"crystal": {"primitive vectors, Å": [[0.0, 0.0, 3.7325], [3.2806, -3.7065, 0.0], [3.2806, 3.7065, 0.0]], "atoms, Å": ["Al 3.2806 0 0", "Al 3.2806 -2.067 1.8662", "Al 3.2806 2.067 1.8662", "Ni 0 0 0", "Ni 1.6403 1.8533 0", "Ni 1.6403 -1.8533 0", "Ni 1.8121 0 1.8662", "Ni 4.749 0 1.8662"], "supercell, in primitive vectors": [[2, 0, 2], [-2, 2, 0], [-2, 0, 2]]}, "the jump's two sites, Å": [[3.2806, 0.0, 0.0], [3.2806, -2.067, 1.8662]], "the atom and its nearest at the start, from its first site": ["Al 0 -0.05 0.05", "Ni -1.502 0.001 1.867", "Ni 1.502 0.001 1.867", "Ni -1.456 0.006 -1.855", "Ni 1.456 0.007 -1.856", "Ni 1.62 -1.86 0.025", "Ni -1.62 -1.86 0.025", "Ni -1.634 1.849 -0.002", "Ni 1.634 1.849 -0.002", "Al 0 -2.067 -1.853", "Al 0 2.046 1.867", "Al 0 2.066 -1.863", "Ni -3.281 0 0.002", "Ni 3.281 0 0.001", "Ni 0 -3.684 0.018", "Al 0 -0.05 3.684", "Ni 0 3.706 0", "Al 0 0.002 -3.732", "Al 3.27 -1.647 1.867", "Al -3.27 -1.647 1.867"], "the atom and its nearest at the top, from its first site": ["Al -0.001 -1.088 0.8", "Ni 1.903 -1.904 -0.037", "Ni -1.904 -1.905 -0.036", "Ni -1.664 0.038 1.877", "Ni 1.664 0.038 1.876", "Ni 0 -3.586 0.055", "Al 0 -2.054 -1.798", "Al 0 -0.077 3.611", "Ni -1.448 -0.03 -1.728", "Ni 1.448 -0.03 -1.729", "Al 0 1.972 1.81", "Ni 1.778 -3.652 1.857", "Ni -1.778 -3.653 1.857", "Ni -1.657 -1.857 3.693", "Ni 1.658 -1.856 3.693", "Ni -1.665 1.816 0.023", "Ni 1.665 1.816 0.022", "Al 3.351 -1.668 1.889", "Al -3.351 -1.668 1.89", "Ni -3.368 0.029 -0.003", "Ni 3.369 0.029 -0.003"]}, "run_times": ["r²SCAN relaxation of the perfect crystal (8 atoms): 43 s on 8 vCPUs (Intel Xeon).", "r²SCAN relaxations and nudged elastic band in the DFT code (127 atoms): 4,662 s on 16 vCPUs (AMD EPYC).", "r²SCAN single points along a jump, with their models in local orbitals, in the DFT code (127 atoms): 2,781 s on 32 vCPUs (AMD EPYC).", "PBEsol stresses of the perfect crystal, for its volume, in the DFT code (8 atoms): 118 s on 8 vCPUs (Intel Xeon).", "PBEsol single points along a jump, with their models in local orbitals, in the DFT code (127 atoms): 2,149 s on 32 vCPUs (AMD EPYC).", "RPBE stresses of the perfect crystal, for its volume, in the DFT code (8 atoms): 117 s on 8 vCPUs (Intel Xeon).", "RPBE single points along a jump, with their models in local orbitals, in the DFT code (127 atoms): 2,352 s on 32 vCPUs (AMD EPYC).", "LAK stresses of the perfect crystal, for its volume, in the DFT code (8 atoms): 35 s on 8 vCPUs (AMD EPYC).", "LAK single points along a jump, with their models in local orbitals, in the DFT code (127 atoms): 4,899 s on 32 vCPUs (Intel Xeon).", "r²SCAN residual resistivity in the DFT code (127 atoms): 385 s on 16 vCPUs (Intel Xeon 6975P-C)."]}